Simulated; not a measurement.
{"formula": "Sr2MnN3", "space_group": "P-1", "property": "infrared spectrum", "method": {"name": "r²SCAN, from the harmonic vibrations at Γ and the Born charges, with those charges from Berry phases, and with the electronic permittivity in HSE06", "program": "dft", "known_error": "In our tests of r²SCAN on 200 measured infrared and Raman lines of 41 crystals, half of the frequencies were within 1.6% and nine in ten within 7%, soft ones worst, but no intensity was compared with a measurement; none of those tests was on a magnet."}, "notes": ["In our tests HSE06's electronic permittivity was 5% below the measured one in MnO, and 7 to 25% below PBEsol+U's in four oxides.", "By symmetry, the optical modes are 18Ag, seen in Raman spectra alone; and 15Au, seen in infrared spectra alone.", "Only a few kinds of bond are examined in naming a mode's motion, so it may also stretch others.", "The lines are at their harmonic, transverse frequencies. Stability away from Γ wasn't calculated. Intensities are areas, averaged over directions and for a mole of the formula as it's written. A relative one has the largest as 100, and is null where symmetry forbids the line. Only the main shares of the kinetic energy are given.", "The remaining notes are on the crystal's structure and ground state.", "r²SCAN can choose the wrong magnetic order, or give one to a crystal that really has none."], "caution": "The crystal's structure or ground state is in some doubt; see the notes after the results.", "structure": {"cell": {"a": 5.662, "b": 5.952, "c": 6.641, "alpha": 73.13, "beta": 68.42, "gamma": 64.2}, "sites": [["Sr", "2i", 0.0807, 0.1885, 0.1619], ["Sr", "2i", 0.3418, 0.5566, 0.301], ["Mn", "2i", 0.3632, 0.0587, 0.6805], ["N", "2i", 0.1488, 0.3604, 0.7368], ["N", "2i", 0.3054, 0.9285, 0.4904], ["N", "2i", 0.3846, 0.8373, 0.9109]], "relaxed_in": "r²SCAN", "starting_structure": "a guess, made by putting other elements into another crystal's structure, and relaxing or resizing it with learned potentials"}, "values": {"infrared_active_lines": 15, "strongest_line_cm-1": 682, "its_intensity_km_per_mol": 1974, "total_intensity_km_per_mol": 6380, "highest_polar_longitudinal_frequency_cm-1": 852, "lines": [{"frequency_cm-1": 96, "symmetry": "Ag", "relative_intensity": null, "raman_active": true, "kinetic_energy": "Sr 86%"}, {"frequency_cm-1": 114, "symmetry": "Ag", "relative_intensity": null, "raman_active": true, "kinetic_energy": "Sr 96%"}, {"frequency_cm-1": 115, "symmetry": "Au", "relative_intensity": 6, "raman_active": false, "kinetic_energy": "Sr 91%"}, {"frequency_cm-1": 118, "symmetry": "Au", "relative_intensity": 3, "raman_active": false, "kinetic_energy": "Sr 82%"}, {"frequency_cm-1": 123, "symmetry": "Ag", "relative_intensity": null, "raman_active": true, "kinetic_energy": "Sr 95%"}, {"frequency_cm-1": 143, "symmetry": "Ag", "relative_intensity": null, "raman_active": true, "kinetic_energy": "Sr 99%"}, {"frequency_cm-1": 152, "symmetry": "Au", "relative_intensity": 12, "raman_active": false, "kinetic_energy": "Sr 76%, N 16%"}, {"frequency_cm-1": 155, "symmetry": "Ag", "relative_intensity": null, "raman_active": true, "kinetic_energy": "Sr 81%, N 15%"}, {"frequency_cm-1": 162, "symmetry": "Au", "relative_intensity": 18, "raman_active": false, "kinetic_energy": "Sr 50%, N 28%, Mn 22%"}, {"frequency_cm-1": 168, "symmetry": "Ag", "relative_intensity": null, "raman_active": true, "kinetic_energy": "N 59%, Sr 38%", "motion": "turns Mn₂N₆ groups"}, {"frequency_cm-1": 175, "symmetry": "Ag", "relative_intensity": null, "raman_active": true, "kinetic_energy": "Sr 84%"}, {"frequency_cm-1": 175, "symmetry": "Au", "relative_intensity": 17, "raman_active": false, "kinetic_energy": "Sr 48%, N 27%, Mn 25%"}, {"frequency_cm-1": 191, "symmetry": "Ag", "relative_intensity": null, "raman_active": true, "kinetic_energy": "N 49%, Mn 40%", "motion": "turns Mn₂N₆ groups"}, {"frequency_cm-1": 205, "symmetry": "Au", "relative_intensity": 19, "raman_active": false, "kinetic_energy": "Sr 50%, Mn 28%, N 22%"}, {"frequency_cm-1": 238, "symmetry": "Ag", "relative_intensity": null, "raman_active": true, "kinetic_energy": "Mn 53%, N 44%", "motion": "turns Mn₂N₆ groups"}, {"frequency_cm-1": 270, "symmetry": "Au", "relative_intensity": 4, "raman_active": false, "kinetic_energy": "N 85%", "motion": "bends Mn₂N₆ groups"}, {"frequency_cm-1": 281, "symmetry": "Au", "relative_intensity": 0, "raman_active": false, "kinetic_energy": "N 95%", "motion": "bends Mn₂N₆ groups"}, {"frequency_cm-1": 299, "symmetry": "Au", "relative_intensity": 7, "raman_active": false, "kinetic_energy": "N 85%", "motion": "bends Mn₂N₆ groups"}, {"frequency_cm-1": 305, "symmetry": "Ag", "relative_intensity": null, "raman_active": true, "kinetic_energy": "Mn 52%, N 45%", "motion": "bends Mn₂N₆ groups"}, {"frequency_cm-1": 336, "symmetry": "Ag", "relative_intensity": null, "raman_active": true, "kinetic_energy": "N 68%, Mn 31%", "motion": "bends Mn₂N₆ groups"}, {"frequency_cm-1": 355, "symmetry": "Ag", "relative_intensity": null, "raman_active": true, "kinetic_energy": "N 84%", "motion": "bends Mn₂N₆ groups"}, {"frequency_cm-1": 366, "symmetry": "Ag", "relative_intensity": null, "raman_active": true, "kinetic_energy": "N 89%", "motion": "bends Mn₂N₆ groups"}, {"frequency_cm-1": 389, "symmetry": "Au", "relative_intensity": 11, "raman_active": false, "kinetic_energy": "N 76%, Mn 23%", "motion": "bends Mn₂N₆ groups"}, {"frequency_cm-1": 440, "symmetry": "Au", "relative_intensity": 9, "raman_active": false, "kinetic_energy": "N 85%, Mn 15%", "motion": "bends Mn₂N₆ groups"}, {"frequency_cm-1": 458, "symmetry": "Ag", "relative_intensity": null, "raman_active": true, "kinetic_energy": "N 83%, Mn 17%", "motion": "bends Mn₂N₆ groups"}, {"frequency_cm-1": 544, "symmetry": "Ag", "relative_intensity": null, "raman_active": true, "kinetic_energy": "N 88%", "motion": "stretches Mn–N antisymmetrically"}, {"frequency_cm-1": 590, "symmetry": "Au", "relative_intensity": 15, "raman_active": false, "kinetic_energy": "N 79%, Mn 21%", "motion": "stretches Mn–N"}, {"frequency_cm-1": 682, "symmetry": "Au", "relative_intensity": 100, "raman_active": false, "kinetic_energy": "N 78%, Mn 22%", "motion": "stretches Mn–N"}, {"frequency_cm-1": 685, "symmetry": "Ag", "relative_intensity": null, "raman_active": true, "kinetic_energy": "N 75%, Mn 24%", "motion": "stretches Mn–N antisymmetrically"}, {"frequency_cm-1": 695, "symmetry": "Au", "relative_intensity": 51, "raman_active": false, "kinetic_energy": "N 77%, Mn 23%", "motion": "stretches Mn–N"}, {"frequency_cm-1": 736, "symmetry": "Ag", "relative_intensity": null, "raman_active": true, "kinetic_energy": "N 88%", "motion": "stretches Mn–N symmetrically"}, {"frequency_cm-1": 776, "symmetry": "Au", "relative_intensity": 52, "raman_active": false, "kinetic_energy": "N 90%", "motion": "stretches Mn–N symmetrically"}, {"frequency_cm-1": 838, "symmetry": "Ag", "relative_intensity": null, "raman_active": true, "kinetic_energy": "N 88%", "motion": "stretches Mn–N symmetrically"}]}, "ground_state": {"method": "r²SCAN", "program": "dft", "energy_above_hull_meV_per_atom": 0, "magnetic_order": "antiferromagnetic"}, "notes_on_the_results": {"notes": ["The Born charges, as means over directions and each element's atoms, are 2.68 for Sr, 2.46 for Mn and −2.60 for N. A line's dipole needn't follow from the mean Born charges, since their principal values run from 2.02 to 3.59 for Sr, from 0.80 to 4.73 for Mn and from −5.15 to −1.53 for N.", "The remaining notes are on the crystal's structure and ground state.", "Without a U, the gap in r²SCAN of a compound with moments on an open d shell can be several times too narrow."]}, "run_times": {"this_property": ["r²SCAN finite-difference Γ-point phonons with their ground state (12 atoms, 210 k-points, spin-polarised): 18 min on 16 vCPUs (AMD EPYC).", "r²SCAN single point with Berry-phase polarisation, 37 runs (12 atoms, 294 k-points, spin-polarised): 24 to 84 s each on 16 vCPUs, summing to 21 min.", "HSE06 single point (12 atoms, 48 k-points, spin-polarised): 48 s on 16 vCPUs (AMD EPYC).", "HSE06 DFPT permittivity and Born charges with their ground state (12 atoms, 48 k-points, further k-points of its own for the field's response, spin-polarised): 8.0 min on 32 vCPUs (AMD EPYC).", "Together these used 15 vCPU-hours."]}}